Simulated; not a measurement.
{"formula": "YAuBi2", "space_group": "P4/nmm", "property": "Bader charges", "method": {"name": "r²SCAN+rVV10, with Bader's analysis of the density", "program": "our DFT code", "known_error": "In our tests on over 100 crystals, our DFT code's and VASP's mean charges of an element differed by 0.01 e in the median, and by about 0.3 e at most, in perchlorates, where our DFT code's match a calculation with all the electrons."}, "notes": ["Sites are numbered by element in the order of the structure's list, and are given only where an element's atoms differ by 0.05 e or more.", "A Bader charge is not an oxidation state: in a salt it's usually smaller, and in an alloy it also counts how the atoms share the space.", "Our own script averages the atoms' charges, and gives any maximum of the density on a bond between two like atoms of a non-metal or metalloid to those atoms.", "Electrons between the atoms, as in an electride, count as an atom's unless the density has a maximum there.", "The values leave out spin–orbit coupling."], "structure": {"origin_choice": 2, "cell": {"a": 4.589, "c": 9.743}, "sites": [["Y", "2c", 0.25, 0.25, 0.2323], ["Au", "2a", 0.75, 0.25, 0], ["Bi", "2b", 0.75, 0.25, 0.5], ["Bi", "2c", 0.25, 0.25, 0.8062]], "relaxed_in": "r²SCAN+rVV10", "starting_structure": "a calculated one from the Alexandria database"}, "values": {"mean_charges_e": {"Y": 1.67, "Au": -0.82, "Bi": -0.43}, "charges_of_unlike_sites_e": {"Bi1": -0.55, "Bi2": -0.3}, "mean_basin_volumes_Å3": {"Y": 16.8, "Au": 24.0, "Bi": 30.9}}, "ground_state": {"method": "r²SCAN+rVV10", "program": "our DFT code", "energy_above_hull_meV_per_atom": 62, "magnetic_order": "none"}, "run_times": {"this_property": ["Our DFT code, r²SCAN+rVV10 single point with Bader charges (8 atoms, 432 k-points): 41 s on 4 vCPUs (Intel Xeon)."]}}